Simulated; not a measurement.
{"formula": "MgHg3S4", "space_group": "P-43m", "property": "orbital make-up of the electronic states", "method": {"name": "r²SCAN+rVV10, with Löwdin's projections of the states", "program": "our DFT code", "known_error": "In our tests on 61 crystals, our DFT code and VASP agreed within 0.05 eV on a centre and 1 point on a share nine times in ten, but another choice of orbitals often changes a share by 10 to 60% of itself, and typically moves a centre by 0.1 eV, or by 0.3 for an early metal's d and 0.7 for a metal's p."}, "notes": ["Our DFT code projects the states on free atoms' orbitals, made orthogonal by Löwdin's method, and our own script averages over energy, so counts and shares are approximate.", "A shell's centre is the mean energy of the middle 80% of its filled states, over all its element's atoms, and its marks are the means around their 10% and 90% points. Its count includes its share of the bonds, so a formally empty shell has one too.", "Energies are from the valence-band top, and states are counted down to −17 eV. A shell may have gaps between its marks, so its centre is a mean and needn't be a level. Weight in a distant band can pull a mark far out, and the centre too.", "The shares of the highest filled and the lowest empty state are means over any states that are degenerate with them. Those within 0.3 eV can differ, since a flatter band nearby can outweigh that state.", "These states are calculated without spin–orbit coupling, which would split Hg 5d.", "The remaining notes are on the crystal's structure and ground state.", "Without spin–orbit coupling, a narrow gap in r²SCAN+rVV10 of a compound of Sb, Te, Hg or Tl can be too wide as well as too narrow."], "caution": "Some of these results are doubtful; see the notes after them.", "values": {"filled_shells": {"Hg 5d": {"electrons_per_atom": 10.0, "centre_eV": -6.19, "lower_mark_eV": -6.7, "upper_mark_eV": -4.4}, "S 3p": {"electrons_per_atom": 5.1, "centre_eV": -2.35, "lower_mark_eV": -5.8, "upper_mark_eV": -0.6}}, "shares_within_0.3_eV_of_the_valence_band_top_percent": {"S 3p": 85, "Hg 5d": 13, "the rest": 3}, "shares_within_0.3_eV_of_the_conduction_band_bottom_percent": {"S 3p": 17, "Hg 5d": 1, "the rest": 82}, "shares_of_the_highest_filled_state_percent": {"S 3p": 85, "Hg 5d": 13, "the rest": 2}, "shares_of_the_lowest_empty_state_percent": {"S 3p": 7, "the rest": 92}}, "structure": {"cell": {"a": 5.83}, "sites": [["Mg", "1a", 0, 0, 0], ["Hg", "3c", 0, 0.5, 0.5], ["S", "4e", 0.2421, 0.2421, 0.2421]], "relaxed_in": "r²SCAN+rVV10", "starting_structure": "a calculated one from the Alexandria database"}, "ground_state": {"method": "r²SCAN+rVV10", "program": "our DFT code", "energy_above_hull_meV_per_atom": 54, "magnetic_order": "none"}, "notes_on_the_results": {"notes": ["At the conduction-band bottom the band is so light that few k-points lie near it, so the shares within 0.3 eV of it may be off by 10 points.", "The rest of the states lies in shells that aren't named, such as most elements' outer s, or in no orbital, as between the atoms. At the conduction-band bottom it is so large that the named shells are a poor description. Most metals' empty p shells aren't projected on, so their neighbours' counts and shares take in part of that weight."]}, "run_times": {"this_property": ["Our DFT code, r²SCAN+rVV10 single point with density of states (8 atoms, 5×5×5 k-mesh, 10×10×10 k-mesh for the density of states): 6 s on 16 vCPUs (AMD EPYC)."]}}